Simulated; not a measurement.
{"formula": "HoIr2", "space_group": "Fd-3m", "property": "surface energy and work function", "of": {"face": "(1 1 1)", "terminations": ["Ir, with Ho at 0.54 Å beneath it as cut", "Ho, with 3 Ir at 1.63 Å beneath it as cut"]}, "method": {"name": "r²SCAN on a slab", "program": "our DFT code", "known_error": "In our r²SCAN tests, work functions were 0.2 eV too low on average and up to 0.7 (37 faces of 16 crystals), and five elements' mean surface energies within 21% of measurement; compounds' are untested."}, "notes": ["The surface stress is rough: in our test on one face of a metal, it went from 0.8 to 1.9 N/m with the mesh and the thickness.", "The cut breaks 36.9 Ho–Ir (3.11 Å), 12.3 Ho–Ho (3.25 Å) and 12.3 Ir–Ir (2.65 Å) bonds per nm², for the two new faces together.", "The slab's two sides differ, so its energy and stress are their means, and any pair of numbers is in the order of the terminations.", "The slab is bare and stoichiometric. A learned potential (PET-OMat) chose its cut and starting positions, from which r²SCAN relaxed it, with its middle held. A reconstruction may have been missed, and no other thickness was tried.", "The values leave out spin–orbit coupling.", "The remaining notes are on the crystal's structure and ground state.", "Ho is calculated as trivalent, with its 4f electrons held in the core, so their moment and levels are left out. Its PAW file is pslibrary's, regenerated with an added f projector that was set by agreement with VASP.", "The ground state's values with spin–orbit coupling are our DFT code's without it, plus the changes that VASP finds in r²SCAN, since our DFT code can't add it with our PAW files that hold 4f electrons in the core."], "structure": {"origin_choice": 2, "cell": {"a": 7.507}, "sites": [["Ho", "8a", 0.125, 0.125, 0.125], ["Ir", "16d", 0.5, 0.5, 0.5]], "relaxed_in": "r²SCAN", "starting_structure": "a measured one from the Crystallography Open Database", "slab": {"atoms": 24, "thickness_A": 17.3, "surface_cell": {"a": 5.31, "b": 5.31, "gamma": 120.0}}}, "values": {"mean_surface_energy_J_per_m2": 2.25, "work_function_eV": [3.48, 2.18], "mean_tensile_surface_stress_averaged_over_directions_N_per_m": 3.3, "outer_atoms_move_out_from_slab_middle_A": [{"Ir": -0.1}, {"Ho": -0.29}]}, "ground_state": {"method": "r²SCAN", "program": "our DFT code", "energy_above_hull_meV_per_atom": 0, "magnetic_order_without_4f_moments": "none"}, "notes_on_the_results": {"notes": ["Another cut of this face gives 2.23 J/m², as the mean of its two sides.", "Another cut of this face gives 2.22 J/m².", "The remaining notes are on the crystal's structure and ground state.", "Spin–orbit coupling takes the ground state's density of states at the Fermi level from 0.52 to 0.64 per eV per atom."]}, "run_times": {"this_property": ["The learned potential PET-OMat, first guess at the structure, which DFT may not use (6 atoms): 10 s on 4 vCPUs (Intel Xeon).", "The learned potential PET-OMat, screening and relaxations of candidate slabs, 3 runs (at most 112 atoms): from 31 s (1 face) to 99 s (7 faces) on 16 vCPUs (AMD EPYC), summing to 3.0 min.", "Our DFT code, r²SCAN relaxation in a fixed cell, 8 runs (cell with vacuum): from 27 s (48 atoms, 25 k-points, 6 steps) to 3.7 min (48 atoms, 28 k-points, 5 steps) on 16 vCPUs, summing to 13 min.", "Our DFT code, r²SCAN single point, 12 runs: from 42 s (24 atoms, 121 k-points, cell with vacuum) to 4.1 min (48 atoms, 66 k-points, cell with vacuum) on 16 vCPUs, summing to 24 min.", "Our DFT code, r²SCAN single point, 3 runs (6 atoms): from 58 s (1,815 k-points) to 1.8 min (1,914 k-points) on 4 vCPUs (Intel Xeon), summing to 3.9 min.", "Together these used 11 vCPU-hours.", "These runs were for 8 cuts of its faces together."]}}